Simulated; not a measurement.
{"fragment": "Al(C2H5)3I", "formula": "AlC6H15I", "face": "η₂-CuAl(001)", "about": "Part of a network of reactions for the thermal atomic layer deposition of CuAl on itself. The slab was cut from the crystal at rev-vdW-DF2's lattice (a = 12.064, b = 4.085, c = 6.914 Å), and is 11.3 Å thick, with its lowest 70% of atoms held and Al and Cu outermost. That cell is monoclinic, with β = 124.9°. In rev-vdW-DF2 it had the lowest surface energy of 43 endings of 6 low-index faces that aren't polar, each in its smallest cell, at chemical potentials midway between those of the film's equilibria with its two neighbouring solids. In rev-vdW-DF2's tests of this slab with Cl, CO and an adatom, a finer k-mesh than the energies' moved an energy of adsorption by up to 0.02 eV (1.6%), a wider cell (where the site was the same) by 0.01 eV (1.1%), and more held layers by 0.05 eV (3.6%), where the percentages are of those energies' mean size. The film is taken to be this form of the crystal, though it may grow in another, or be amorphous.", "method": "Plane-wave PAW DFT. rev-vdW-DF2 made the structures and vibrations, from starts that learned potentials proposed, and r²SCAN+rVV10, optB88-vdW and RPBE are single points on those structures. optB88-vdW is close kin to rev-vdW-DF2, so their agreement shows little, and RPBE has no dispersion, so it binds large fragments too weakly. A star marks what is adsorbed. Each fragment is alone in its cell on a clean face, where a film that grows is crowded and rough. Energies are electronic, with no zero-point energy unless they say so. The slab is Al60Cu55, with its lowest 80 atoms held, in a cell of 1.23 nm² by 32.5 Å, with a dipole correction. Its k-mesh is 2×2 shifted for structures and 3×3 shifted for energies, which are extrapolated from a Gaussian smearing of 0.2 eV. Each energy had a search for lower electronic states. rev-vdW-DF2's also tested for a magnet, and the other methods have spin only where it found one. Free molecules and solids were relaxed in rev-vdW-DF2 too, in cells and meshes of their own, and each method has one cutoff for them and the slab. Atoms count as bonded within 1.22 times the sum of their covalent radii plus 0.1 Å, and hollows of different stacking aren't told apart. Wavenumbers are with the slab held still, so by the reduced mass the stretch of a bond to one of its atoms is too low, by up to about half where that atom is much the lighter.", "search": "The learned potential PET-MAD relaxed 112 starts, which were made by docking it at random sites. It then tried 96 changes to the lowest. Another learned potential relaxed 144 more starts. DFT relaxed 5 of the proposed structures.", "known_errors": ["Against 9 binding energies of H, O and small molecules on Ru, Rh and Ir, derived from measurements, the mean absolute error was 0.33 eV (29% of the mean size) in rev-vdW-DF2, 0.49 (43%) in r²SCAN+rVV10, 0.33 (29%) in optB88-vdW and 0.29 (25%) in RPBE. In rev-vdW-DF2, all of them were too strong. RPBE's error is mostly that of NH₃ and two alkanes, which it binds too weakly or not at all. In rev-vdW-DF2, 7 differences between them of over 0.2 eV (0.61 on average) were 25% off, and 100% had the right sign. So rev-vdW-DF2 missed our pass mark (0.2 eV and 25%, with differences under 50% off and 85% right in sign). Trends between faces are barely tested. No measured case had a halogen, a precursor or a large ligand, or was on Mo or a compound.", "In all 26 whole reactions that were checked against tabulated enthalpies (of metal halides, carbonyls and RuO₄), all four methods put the way from the gaseous precursor to the film too far uphill, by a mean 1.6 to 1.9 eV a molecule (47% to 57% of the mean size). Their spread doesn't show this error, and how it's shared among the steps is unknown.", "A random 75 early fragments were searched again, about three times as hard and from another seed. In rev-vdW-DF2 that found a state over 0.1 eV lower (3% of a mean formation energy) in 6 of them, by at most 0.8 eV. The larger ones among them had had about 50 to 65 starts on PET-MAD, where later ones have 112."], "first_starts_that_became_something_else_on_PET-MAD": {"Al(C2H5)3* + I*": 30, "Al(C2H5)2I* + C2H5*": 21, "Al(C2H5)2* + C2H5* + I*": 3}, "formation_energy_eV": {"reaction": "Al(solid) + 6 CH4(g) + HI(g) → Al(C2H5)3I* + 5 H2(g)", "rev-vdW-DF2": 1.35, "r²SCAN+rVV10": 1.57, "optB88-vdW": 0.93, "RPBE": 3.36, "range": "2.43 eV, 135% of their mean size (0.64 eV without RPBE)", "signs": "agree"}, "in_rev-vdW-DF2": {"bonded": "C to 1 Al; I to 1 Al", "bonds_to_the_slab_Å": {"C2–Al(s)": [2.08], "I23–Al(s)": [2.83]}, "own_bonds_Å": {"Al1–C2": 2.26, "C2–C5": 1.53, "Al1–C9": 1.97, "C9–C12": 1.53, "Al1–C16": 1.97, "C16–C19": 1.54, "Al1–I23": 2.73}, "bader_charge_e": -0.82, "bader_charges_e": {"Al1": 2.19, "C2": -0.82, "C5": 0.02, "C9": -0.66, "C12": 0.03, "C16": -0.66, "C19": 0.03, "I23": -0.75}, "work_function_eV": {"clean": 4.09, "with_it": 3.89}, "largest_move_of_a_slab_atom_Å": 0.27, "poses_and_their_eV_above_it_on_the_structures_mesh": [["C to 1 Al; I to 1 Al", 0.0], ["C to 1 Al; I to 1 Al", 0.14]], "structure_Å": "Al1 0.00 0.00 4.03; C2 1.05 -0.89 2.23; H3 0.06 -1.34 2.39; H4 1.05 0.20 2.06; C5 2.23 -1.48 3.02; H6 2.26 -2.57 2.90; H7 3.17 -1.08 2.63; H8 2.22 -1.28 4.11; C9 1.17 1.41 4.76; H10 0.55 2.01 5.45; H11 1.94 0.94 5.39; C12 1.83 2.34 3.73; H13 2.43 3.13 4.20; H14 1.08 2.84 3.09; H15 2.51 1.79 3.05; C16 -0.80 -1.52 4.99; H17 -1.54 -1.10 5.69; H18 -0.02 -1.99 5.64; C19 -1.46 -2.60 4.12; H20 -1.96 -3.38 4.72; H21 -0.72 -3.12 3.48; H22 -2.22 -2.17 3.45; I23 -2.08 1.34 2.86; Al(s) 0.98 -1.47 0.24; Al(s) -2.51 0.55 0.17"}, "run_times": ["a search for a fragment's poses with the learned potential PET-MAD (138 atoms): 2,154 s on 16 vCPUs (Intel Xeon).", "relaxations with a learned potential, and not DFT (138 atoms): 36 s on one shared H100.", "rev-vdW-DF2 relaxation of a slab, 6 runs (115 to 138 atoms): 109 to 1,132 s each on 16 vCPUs (AMD EPYC, Intel Xeon).", "rev-vdW-DF2 single point on a slab, with a search for lower electronic states, 3 runs (115 to 138 atoms): 58 to 684 s each on 16 vCPUs (Intel Xeon).", "r²SCAN+rVV10 single point on a slab, with a search for lower electronic states, 2 runs (115 to 138 atoms): 227 to 606 s each on 16 vCPUs (AMD EPYC, Intel Xeon).", "optB88-vdW single point on a slab, with a search for lower electronic states, 2 runs (115 to 138 atoms): 67 to 101 s each on 16 vCPUs (AMD EPYC).", "RPBE single point on a slab, with a search for lower electronic states, 2 runs (115 to 138 atoms): 68 to 106 s each on 16 vCPUs (Intel Xeon).", "rev-vdW-DF2 force constants of an adsorbate by finite differences in the DFT code, 4 runs (138 atoms): 949 to 2,149 s each on 16 vCPUs (AMD EPYC, Intel Xeon)."]}